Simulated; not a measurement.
{"formula": "Zr4Fe5Al", "space_group": "P4/mmm", "property": "magnetic ground state among collinear orders", "method": {"name": "r²SCAN", "program": "dft", "known_error": "On metals of V to Ni other than oxides and halides in our tests, it told rightly whether a magnet has a net moment or is an antiferromagnet in 82 of 96, made strong magnets' net moments 14% too large on average, and gave moments to 13 of 22 that have no magnetic order. Its competing phases and elements may have used any of our builds. Put on one zero, their energies agreed within 0.13 meV per atom in nine of ten, but about one magnetic run in fifty ended in another state."}, "notes": ["The moments are spins alone, and a site's is that within a sphere whose radius is about 0.4 of its atom's shortest bond.", "A label such as Fe1 counts that element's sites, in the structure's order.", "Moments that are too large can reverse the polarisation's sign, as they do in iron.", "r²SCAN puts the magnetic metals Cr, Fe and Co too low in energy beside many of their compounds, so one that has been made can seem unstable, most of all where that element is among its competing phases.", "In our tests r²SCAN made most magnetic metals' net moments too large, a few by over half. A weak moment can be several times too large, and even a large one may not be real."], "caution": "Some of these results are doubtful; see the notes after them.", "structure": {"cell": {"a": 3.207, "c": 15.214}, "sites": [["Zr", "2g", 0, 0, 0.1033], ["Zr", "2g", 0, 0, 0.3096], ["Fe", "1c", 0.5, 0.5, 0], ["Fe", "2h", 0.5, 0.5, 0.2081], ["Fe", "2h", 0.5, 0.5, 0.422], ["Al", "1b", 0, 0, 0.5]], "relaxed_in": "r²SCAN", "starting_structure": "a guess, made by putting other elements into a known structure and scaling its cell"}, "values": {"magnetic_order": "ferrimagnetic", "kind_of_order_is_decided_in_this_method": true, "net_moment_μB_per_formula_unit": 2.55, "magnetisation_T": 0.19, "site_moments_μB": {"Fe1": 1.5, "Fe2": -1.49, "Fe3": 2.12, "Al": -0.1}, "spin_polarisation_at_fermi_level_percent": -16, "list_of_orders": [{"order": "the ground state's order (spins opposed in none of the Fe3–Fe3 pairs at 2.37 Å, all of the Fe1–Fe2 pairs at 3.17 Å, none of the Fe1–Fe1 pairs at 3.21 Å and all of the Fe2–Fe3 pairs at 3.26 Å)", "energy_meV_per_magnetic_atom": -31}, {"order": "spins opposed in none of the Fe3–Fe3 pairs at 2.37 Å, all of the Fe1–Fe2 pairs at 3.17 Å, none of the Fe1–Fe1 pairs at 3.21 Å and none of the Fe2–Fe3 pairs at 3.26 Å", "energy_meV_per_magnetic_atom": -11.2}, {"order": "spins opposed in none of the Fe3–Fe3 pairs at 2.37 Å, none of the Fe1–Fe2 pairs at 3.17 Å, none of the Fe1–Fe1 pairs at 3.21 Å and all of the Fe2–Fe3 pairs at 3.26 Å", "energy_meV_per_magnetic_atom": -6.9}, {"order": "parallel spins on Fe1, Fe2 and Fe3 with Zr1 and Zr2 opposed", "energy_meV_per_magnetic_atom": 0}, {"order": "spins opposed in all of the Fe3–Fe3 pairs at 2.37 Å, none of the Fe1–Fe2 pairs at 3.17 Å, half of the Fe1–Fe1 pairs at 3.21 Å and none of the Fe2–Fe3 pairs at 3.26 Å", "energy_meV_per_magnetic_atom": 61}]}, "ground_state": {"method": "r²SCAN", "program": "dft", "energy_above_hull_meV_per_atom": 203}, "notes_on_the_results": {"notes": ["By their coarse meshes of k-points, the list's energies can be several meV off.", "The polarisation is averaged over about 0.1 eV, and is negative since it favours the minority spin.", "Spins are parallel out to 2.37 Å, and opposed in all of the Fe1–Fe2 pairs at 3.17 Å and in none of the Fe1–Fe1 pairs at 3.21 Å.", "This is the lowest state found from 46 collinear starts. The list's distances and energies, per Fe, are from rougher runs with fewer k-points, on one structure close to the final one. With the two compared states relaxed and with the full k-points, this state lies 19.6 meV per Fe below the state whose large Fe spins are parallel. The list leaves out further states, from +68 up."]}}